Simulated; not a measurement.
{"formula": "AlN0.933As0.067", "space_group": "P6_3mc", "property": "random alloy", "of": {"alloy": "AlN1-xAsx", "x": 0.067}, "method": {"name": "r²SCAN on a special quasirandom cell of 120 atoms, at 0 K and without the entropy of mixing; the gap is HSE06's without spin–orbit coupling, self-consistent on one k-point, plus what a dense mesh adds in the end members, and with degenerate band edges averaged", "program": "The DFT code, and icet 4.0 for the arrangement", "known_error": "In our tests on 14 alloys of tetrahedral semiconductors, the gap (with spin–orbit coupling, where that was calculated) was on average 0.2 eV narrower than the measured one (mostly at low temperature)."}, "notes": ["In our tests two codes' mixing energies differed by up to 1.3 meV per atom, which here would be 0.04 eV in the interaction parameter.", "The cell holds only 4 As atoms, so it is a rough stand-in for a random alloy.", "The distances are means over each shared site's 4 nearest atoms."], "caution": "Some of these results are doubtful; see the notes after them.", "structure": {"cell": {"a": 3.163, "c": 5.081}, "sites": [["Al", "2b", "1/3", "2/3", 0], [{"N": 0.933, "As": 0.067}, "2b", "1/3", "2/3", 0.3812]], "relaxed_in": "r²SCAN", "starting_structure": "one between the relaxed AlN and AlAs, both begun in the structure of AlN, which is a measured one from the Crystallography Open Database"}, "values": {"band_gap_eV": 3.04, "band_gap_with_spin_orbit_eV": 3.04, "gap_type": null, "bowing_at_this_x_eV": null, "end_members_gaps_in_this_structure_eV": {"AlN": 5.6, "AlAs": 2.4}, "mixing_energy_meV_per_atom": 108.7, "interaction_parameter_eV_per_shared_site": 3.494, "formation_energy_eV_per_atom": -1.454, "density_g_per_cm3": 3.4, "volume_Å3_per_atom": 11.01, "volume_above_vegards_law_percent": -0.3, "mean_nearest_neighbour_distances_Å": {"Al–N": 1.91, "Al–As": 2.27}}, "ground_state": {"method": "r²SCAN", "program": "dft", "energy_above_hull_meV_per_atom": 109}, "notes_on_the_results": {"notes": ["The valence top has only 7% of its weight at Γ. So the gap is neither direct nor indirect, and may be that of an impurity level within AlN's gap.", "The bowing has no value, since a band edge is unlike the end members'. Taken as they stand, the gaps would give 37.76 eV.", "That figure is of the gap at Γ, which is 5.60 eV in AlN and 2.52 in AlAs.", "The structure is the supercell's average, in AlN's symmetry, and the atoms lie up to 0.50 Å from its sites. A learned potential took the relaxation's first steps, and DFT finished it.", "The formation energy is relative to fcc Al, N₂ molecules and black As (not its usual form)."]}, "run_times": {"this_property": ["r²SCAN single point, 3 runs (4 atoms): from 4 s (320 k-points, spin-polarised) to 5 s (1,152 k-points) on 4 vCPUs (Intel Xeon), summing to 13 s.", "r²SCAN relaxation (4 atoms, 320 k-points, 5 steps): 5 s on 4 vCPUs (Intel Xeon).", "r²SCAN single point with band energies, 2 runs (4 atoms, 320 k-points): 6 s (bands at 129 k-points) and 6 s (bands at 3 k-points) on 4 vCPUs (Intel Xeon).", "The learned potential PET-MAD, first guess at the structure, which DFT may not use (4 atoms): 17 s on 4 vCPUs (AMD EPYC).", "r²SCAN single point, 3 runs (4 atoms): from 5 s (486 k-points) to 16 s (240 k-points) on 4 vCPUs (Intel Xeon), summing to 29 s.", "r²SCAN relaxation (4 atoms, 144 k-points, 4 steps): 8 s on 4 vCPUs (Intel Xeon).", "r²SCAN relaxation (120 atoms, 2×2×2 k-mesh, 7 steps): 59 s on 16 vCPUs (Intel Xeon).", "r²SCAN single point with band energies, 4 runs (4 atoms): from 4 s (144 k-points, bands at 17 k-points) to 8 s (30 k-points, bands at 4 k-points) on 4 vCPUs (Intel Xeon), summing to 25 s.", "r²SCAN single point with band energies (120 atoms, 1 k-point, bands at 1 k-point): 8 s on 16 vCPUs (AMD EPYC).", "The learned potential PET-MAD, relaxations of the shaken end members, with the choice of their supercell (120 atoms): 41 s on 4 vCPUs (Intel Xeon).", "HSE06 single point with band energies, 4 runs (4 atoms, bands at 4 k-points): from 7 s (30 k-points) to 14 s (144 k-points) on 16 vCPUs, summing to 38 s.", "icet and the learned potential PET-MAD, search for a special quasirandom structure, and its relaxation to start DFT from (120 atoms): 47 s on 4 vCPUs (Intel Xeon).", "r²SCAN+SOC single point with band energies, 2 runs (4 atoms, 30 k-points, bands at 4 k-points): 8 to 16 s each on 4 vCPUs (Intel Xeon).", "r²SCAN+SOC single point with band energies (120 atoms, 1 k-point, bands at 1 k-point): 27 s on 16 vCPUs (AMD EPYC).", "HSE06 single point with unfolded bands (120 atoms, 1 k-point, bands at 1 k-point): 6.7 min on 16 vCPUs (Intel Xeon).", "Together these used 2.6 vCPU-hours.", "Its runs, timed or not, include those on its pure end members."]}}